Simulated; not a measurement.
{"material": "amorphous SiO₂/largely crystalline HfO₂ with an oxide layer of 75% Tc and 25% Ba", "family": "dipole layers between amorphous silica and largely crystalline hafnia", "design": {"dopant": "Tc", "codopant": "Ba", "share": 25}, "added_cations_1e14_per_cm2": {"Ba": 1.81, "Tc": 5.44}, "method": "Learned potentials made this structure. NEP89 quenched the two films, and PET-MAD relaxed them, and then, with every mass set to 25 u, melted the middle of the stack at 5000 K, held it at 3200 K for 4.5 ps, cooled it to 1400 K in 9 ps and then to 100 K, and relaxed it. r²SCAN at 500 eV (PAW, Γ point, dipole correction) then relaxed it for up to 12 steps, towards 0.12 eV/Å. Atoms tagged 0 stayed where the potentials put them, and those tagged 2 moved as one body. The undoped stacks' and crystalline oxides' values were calculated beforehand in the DFT code, with the same PAW files. A threshold shift is the vacuum step of a blank, which is the same stack with a layer of HfO₂, less this stack's. In trials with Tc alone, no chain of bonds joined the silica to the hafnia in 8 of 11 cells. The shift of such a cell is that of two separate faces with the oxide between them, and not of a bonded gate stack.", "check_against_measurements": "This method missed its check: for six elements, differences between mean shifts were 0.32 V off, where 0.25 was allowed and predicting no change gives 0.44. That supports a large change's direction, and not its size. The other quantities are unchecked. No measured shift was compared for Ba. No measured shift was compared for Tc.", "limits": "There is no silicon channel, gate metal or fixed charge, and the layer was put at the interface by hand. The potentials have no explicit long-range electrostatics. PET-MAD's energies favour large dipoles more than r²SCAN's do, so it probably exaggerates differences between layers. The slab's free faces can set its gap. The melt's height is fixed by an assumed volume for each oxide, which the added thickness mostly repeats.", "note": "This is one small glass. Its step scatters from glass to glass by 0.6 to 1.2 V, depending on the layer, so only the mean of many is a prediction. A state's shares are as the DFT code divides it among the atoms, and another division would give other shares.", "zero_of_the_shifts": "The blank only adds HfO₂ to HfO₂, which should shift nothing, yet its vacuum step lies 0.26 ± 0.05 V from that of the stack with no layer, for an unknown cause. So the zero of these shifts is unsure by about that much, and those from the blank were mostly more negative than the measured ones.", "r2SCAN": {"vacuum_step_hafnia_less_silica_eV": 0.865, "slab_gap_eV": 1.441, "highest_filled_state_shares": {"O": 0.96, "Si": 0.0, "Hf": 0.04, "Tc": 0.0, "Ba": 0.0}, "lowest_empty_state_shares": {"O": 0.49, "Si": 0.0, "Hf": 0.02, "Tc": 0.48, "Ba": 0.0}, "threshold_shift_V": -1.749, "largest_force_left_eV_per_angstrom": 0.068, "dopants": {"Ba": {"effective_coordination_number": 6.1, "oxygen_bond_angstrom": 2.753, "share_of_its_oxygens_on_Si": 0.14, "share_of_its_oxygens_on_Hf": 0.29}, "Tc": {"effective_coordination_number": 3.97, "oxygen_bond_angstrom": 1.716, "share_of_its_oxygens_on_Si": 0.0, "share_of_its_oxygens_on_Hf": 0.38}}, "Si_O_Si_bridges": 48, "oxygens_on_one_Si": 0, "O_O_bonds": 0}, "structure_from_the_learned_potentials": {"cell_angstrom": [10.5, 10.5, 32.0], "elements": "O Si O O O O Si O O O Si O O Si O O Si Si Si O O Si O O O Si Si O Si O O O Si O O Si Si O O Si O Si O Si O O O O Si Si O O Si O O Si O O Si O O O O O O O Si O O O Si O O O Hf O O O O O Hf O O Hf O O Hf O O O Hf O O O Hf O O O Hf O Hf O O O O O O O O O O O Hf O O Hf Hf Hf O O Hf O O Hf Hf Hf Hf Hf Hf Hf O O O Hf Hf Hf O O O O O O Hf O Tc O Tc O O Tc O O O O O Tc O O O Ba Tc Tc O O O O O O O O O Ba O O O", "tags": "0100100010110011011101001011001101001001100010000001001000010111011011111122122211121122122121122121112221121222221121222221212221111111211112121111111111111111111111111111111", "positions_angstrom": [[7.891, 5.193, 6.515], [9.338, 1.787, 10.593], [6.822, 0.282, 8.245], [1.609, 0.13, 8.196], [1.877, 1.58, 10.488], [0.536, 1.276, 6.074], [8.693, 3.921, 7.179], [8.406, 7.182, 8.216], [3.49, 9.017, 12.162], [0.491, 7.145, 8.109], [8.826, 4.68, 10.293], [7.814, 1.702, 10.066], [2.058, 3.404, 5.565], [9.74, 7.282, 9.155], [9.686, 6.088, 10.301], [7.06, 8.929, 10.125], [4.563, 2.6, 8.454], [2.363, 7.982, 11.595], [3.279, 5.116, 11.666], [9.472, 3.369, 11.099], [5.439, 8.671, 7.948], [9.961, 9.342, 11.389], [3.94, 5.146, 5.426], [1.858, 6.798, 5.836], [3.034, 5.203, 10.066], [4.308, 0.776, 6.125], [6.039, 5.962, 11.15], [6.317, 4.291, 15.823], [6.03, 9.64, 9.099], [7.02, 7.79, 6.042], [6.019, 9.774, 12.378], [3.952, 1.118, 12.132], [7.302, 1.797, 8.511], [9.841, 8.731, 9.882], [4.41, 7.724, 5.681], [0.564, 7.515, 6.512], [7.099, 8.704, 11.737], [9.622, 7.086, 5.884], [4.414, 2.258, 5.376], [3.178, 2.228, 11.201], [0.906, 8.697, 11.884], [1.221, 1.483, 8.998], [6.127, 2.892, 8.552], [3.434, 6.524, 6.162], [4.882, 5.175, 12.018], [3.928, 3.719, 7.499], [5.436, 10.142, 5.768], [4.317, 1.161, 7.717], [8.194, 6.815, 6.636], [3.628, 3.622, 5.91], [8.135, 2.38, 7.227], [8.38, 3.558, 17.652], [0.884, 2.815, 6.494], [3.536, 6.479, 7.772], [10.14, 1.552, 9.215], [1.424, 10.497, 6.574], [8.848, 4.271, 8.74], [2.868, 0.084, 5.837], [5.616, 8.594, 6.332], [9.833, 0.495, 11.49], [0.703, 9.109, 6.255], [6.584, 7.2, 12.04], [2.86, 3.572, 12.131], [4.826, 10.18, 10.085], [10.112, 3.799, 6.406], [4.101, 2.671, 9.981], [3.654, 6.54, 9.352], [1.507, 2.741, 8.011], [5.225, 6.549, 9.851], [8.643, 8.844, 12.228], [4.572, 10.136, 11.699], [2.78, 7.761, 10.023], [6.026, 4.742, 18.758], [6.531, 3.247, 22.35], [10.094, 0.608, 25.094], [8.346, 9.992, 24.807], [1.32, 0.967, 21.153], [6.594, 9.67, 26.619], [8.345, 7.268, 24.615], [8.342, 2.018, 24.608], [3.001, 4.926, 21.263], [5.203, 7.281, 17.736], [10.022, 0.943, 22.955], [4.843, 8.522, 26.196], [10.083, 6.118, 22.96], [1.34, 6.203, 20.994], [1.342, 8.524, 26.2], [1.342, 4.745, 24.81], [8.996, 3.356, 20.49], [4.843, 9.992, 24.805], [8.343, 3.269, 26.194], [2.183, 1.379, 16.412], [8.344, 4.743, 24.808], [10.036, 3.505, 22.806], [8.35, 7.406, 22.38], [3.094, 1.977, 26.563], [3.098, 7.228, 26.572], [9.986, 0.204, 19.298], [6.593, 5.857, 25.099], [3.093, 0.833, 22.939], [10.114, 10.172, 21.35], [10.078, 8.628, 22.776], [4.841, 4.744, 24.808], [6.59, 7.229, 26.567], [6.592, 1.977, 26.562], [3.21, 3.394, 22.672], [1.328, 3.697, 20.969], [4.839, 7.269, 24.612], [3.014, 6.088, 22.996], [4.841, 2.018, 24.608], [10.09, 1.976, 26.566], [1.343, 9.993, 24.807], [3.093, 0.608, 25.093], [1.34, 7.271, 24.617], [3.241, 8.589, 22.396], [8.319, 2.416, 22.482], [8.345, 8.521, 26.198], [6.693, 10.197, 21.163], [3.092, 9.67, 26.62], [1.34, 2.021, 24.61], [4.842, 3.269, 26.194], [10.095, 9.668, 26.623], [10.09, 7.226, 26.576], [1.341, 7.574, 22.475], [10.093, 5.859, 25.102], [1.342, 2.376, 22.537], [1.341, 3.271, 26.196], [6.595, 0.606, 25.092], [3.092, 5.859, 25.1], [10.163, 4.905, 21.264], [6.671, 6.211, 23.007], [6.677, 2.094, 19.206], [1.214, 8.959, 20.896], [8.91, 1.921, 19.086], [4.896, 7.172, 22.5], [4.872, 2.146, 22.491], [6.592, 4.417, 26.621], [6.616, 0.767, 22.941], [8.434, 8.993, 20.938], [0.236, 2.239, 18.031], [4.585, 6.089, 20.926], [10.092, 4.416, 26.624], [2.908, 10.172, 21.166], [3.091, 4.417, 26.623], [1.207, 0.781, 17.696], [7.305, 5.001, 10.803], [7.504, 0.4, 15.756], [4.397, 3.262, 20.515], [8.275, 1.018, 20.949], [1.806, 5.519, 17.821], [2.951, 4.97, 19.003], [6.5, 9.438, 19.085], [4.454, 9.86, 17.164], [0.449, 9.921, 17.006], [7.292, 9.219, 15.858], [7.909, 4.664, 16.394], [6.315, 8.561, 22.152], [8.006, 6.28, 16.961], [8.989, 4.498, 15.116], [4.027, 2.892, 15.152], [4.989, 8.819, 18.375], [5.379, 3.233, 19.049], [2.348, 0.352, 18.907], [8.617, 0.761, 14.545], [2.141, 4.68, 16.354], [4.825, 0.6, 20.985], [0.195, 5.285, 18.38], [6.01, 1.197, 15.388], [1.964, 7.191, 17.577], [8.811, 6.349, 20.741], [2.531, 6.46, 12.282], [9.262, 7.993, 18.616], [3.854, 8.794, 19.687], [8.124, 0.923, 17.313], [4.429, 2.762, 17.713]]}, "structure_after_r2SCAN": {"cell_angstrom": [10.5, 10.5, 32.0], "elements": "O Si O O O O Si O O O Si O O Si O O Si Si Si O O Si O O O Si Si O Si O O O Si O O Si Si O O Si O Si O Si O O O O Si Si O O Si O O Si O O Si O O O O O O O Si O O O Si O O O Hf O O O O O Hf O O Hf O O Hf O O O Hf O O O Hf O O O Hf O Hf O O O O O O O O O O O Hf O O Hf Hf Hf O O Hf O O Hf Hf Hf Hf Hf Hf Hf O O O Hf Hf Hf O O O O O O Hf O Tc O Tc O O Tc O O O O O Tc O O O Ba Tc Tc O O O O O O O O O Ba O O O", "tags": "0100100010110011011101001011001101001001100010000001001000010111011011111122122211121122122121122121112221121222221121222221212221111111211112121111111111111111111111111111111", "positions_angstrom": [[7.891, 5.193, 6.515], [9.344, 1.79, 10.585], [6.822, 0.282, 8.245], [1.609, 0.13, 8.196], [1.874, 1.576, 10.48], [0.536, 1.276, 6.074], [8.693, 3.921, 7.179], [8.406, 7.182, 8.216], [3.497, 9.018, 12.14], [0.491, 7.145, 8.109], [8.829, 4.682, 10.296], [7.819, 1.711, 10.058], [2.058, 3.404, 5.565], [9.74, 7.282, 9.155], [9.691, 6.089, 10.293], [7.058, 8.917, 10.111], [4.563, 2.6, 8.454], [2.369, 7.982, 11.588], [3.273, 5.118, 11.653], [9.483, 3.37, 11.082], [5.439, 8.671, 7.948], [9.968, 9.337, 11.376], [3.94, 5.146, 5.426], [1.858, 6.798, 5.836], [3.027, 5.202, 10.051], [4.308, 0.776, 6.125], [6.037, 5.955, 11.144], [6.216, 4.381, 15.321], [6.03, 9.64, 9.099], [7.02, 7.79, 6.042], [6.028, 9.782, 12.347], [3.954, 1.119, 12.106], [7.302, 1.797, 8.511], [9.842, 8.734, 9.863], [4.41, 7.724, 5.681], [0.564, 7.515, 6.512], [7.101, 8.698, 11.73], [9.622, 7.086, 5.884], [4.414, 2.258, 5.376], [3.173, 2.226, 11.186], [0.911, 8.69, 11.858], [1.221, 1.483, 8.998], [6.127, 2.892, 8.552], [3.434, 6.524, 6.162], [4.877, 5.16, 11.99], [3.928, 3.719, 7.499], [5.436, 10.142, 5.768], [4.317, 1.161, 7.717], [8.194, 6.815, 6.636], [3.628, 3.622, 5.91], [8.135, 2.38, 7.227], [8.336, 3.55, 17.015], [0.884, 2.815, 6.494], [3.536, 6.479, 7.772], [10.138, 1.565, 9.195], [1.424, 10.497, 6.574], [8.848, 4.271, 8.74], [2.868, 0.084, 5.837], [5.616, 8.594, 6.332], [9.848, 0.484, 11.442], [0.703, 9.109, 6.255], [6.578, 7.196, 12.025], [2.842, 3.572, 12.094], [4.821, 10.181, 10.069], [10.112, 3.799, 6.406], [4.097, 2.672, 9.972], [3.653, 6.539, 9.353], [1.507, 2.741, 8.011], [5.226, 6.538, 9.838], [8.647, 8.836, 12.198], [4.576, 10.135, 11.687], [2.783, 7.764, 10.01], [6.053, 4.82, 18.208], [6.549, 3.278, 21.826], [10.1, 0.667, 24.578], [8.353, 10.051, 24.292], [1.333, 1.013, 20.648], [6.601, 9.729, 26.103], [8.352, 7.327, 24.1], [8.348, 2.077, 24.092], [3.003, 4.998, 20.751], [5.173, 7.424, 17.104], [10.019, 0.995, 22.438], [4.85, 8.581, 25.681], [10.092, 6.174, 22.438], [1.344, 6.261, 20.467], [1.349, 8.583, 25.684], [1.349, 4.804, 24.294], [9.031, 3.425, 19.909], [4.85, 10.052, 24.289], [8.349, 3.328, 25.678], [2.064, 1.28, 15.855], [8.35, 4.802, 24.292], [10.039, 3.554, 22.272], [8.346, 7.452, 21.864], [3.101, 2.036, 26.048], [3.104, 7.287, 26.056], [10.016, 0.266, 18.764], [6.6, 5.916, 24.583], [3.11, 0.889, 22.419], [10.126, 10.22, 20.845], [10.087, 8.688, 22.255], [4.848, 4.804, 24.293], [6.597, 7.288, 26.051], [6.599, 2.036, 26.046], [3.232, 3.447, 22.143], [1.346, 3.746, 20.448], [4.846, 7.328, 24.096], [3.016, 6.143, 22.472], [4.848, 2.077, 24.092], [10.096, 2.035, 26.051], [1.349, 10.052, 24.291], [3.099, 0.667, 24.577], [1.346, 7.33, 24.102], [3.251, 8.642, 21.865], [8.336, 2.448, 21.982], [8.351, 8.58, 25.682], [6.7, 10.258, 20.655], [3.098, 9.729, 26.104], [1.346, 2.08, 24.094], [4.848, 3.328, 25.678], [10.102, 9.727, 26.107], [10.097, 7.285, 26.06], [1.342, 7.623, 21.961], [10.099, 5.918, 24.586], [1.359, 2.429, 22.022], [1.348, 3.33, 25.68], [6.602, 0.665, 24.576], [3.098, 5.918, 24.585], [10.178, 4.953, 20.745], [6.679, 6.272, 22.482], [6.69, 2.164, 18.692], [1.221, 9.008, 20.375], [8.92, 1.987, 18.554], [4.905, 7.217, 21.984], [4.88, 2.197, 21.99], [6.599, 4.476, 26.106], [6.639, 0.804, 22.417], [8.434, 9.048, 20.427], [0.184, 2.248, 17.432], [4.577, 6.153, 20.389], [10.099, 4.476, 26.108], [2.921, 10.22, 20.66], [3.098, 4.476, 26.108], [1.105, 0.723, 17.184], [7.303, 5.0, 10.785], [7.553, 0.422, 15.228], [4.462, 3.359, 20.015], [8.298, 1.076, 20.408], [1.809, 5.552, 17.266], [2.939, 5.033, 18.466], [6.492, 9.475, 18.56], [4.504, 10.043, 16.639], [0.363, 9.829, 16.533], [7.278, 9.248, 15.202], [7.847, 4.686, 15.793], [6.294, 8.61, 21.593], [8.052, 6.283, 16.369], [8.825, 4.484, 14.436], [3.95, 2.796, 14.817], [4.979, 8.93, 17.817], [5.417, 3.32, 18.552], [2.278, 0.368, 18.379], [8.769, 0.807, 14.122], [2.128, 4.645, 15.834], [4.833, 0.662, 20.45], [0.2, 5.362, 17.843], [6.124, 1.29, 14.795], [2.005, 7.2, 16.942], [8.82, 6.4, 20.224], [2.53, 6.462, 12.261], [9.278, 7.992, 18.152], [3.829, 8.857, 19.106], [8.072, 0.85, 16.835], [4.398, 2.811, 17.283]]}, "run_times": ["melt and quench of 2 cells with the learned potential PET-MAD, 64 runs (175 atoms): 2,248 to 10,662 s each on 4 vCPUs (AMD EPYC, Intel Xeon).", "r²SCAN relaxation, 127 runs (175 atoms): 218 to 2,602 s each on 16 vCPUs (AMD EPYC, Intel Xeon).", "HSE06 single point, 2 runs (175 atoms): 895 to 1,028 s each on 16 vCPUs (AMD EPYC)."]}